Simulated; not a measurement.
{"material": "amorphous SiO₂/largely crystalline HfO₂ with an oxide layer of 75% Ga and 25% Tl", "family": "dipole layers between amorphous silica and largely crystalline hafnia", "design": {"dopant": "Tl", "codopant": "Ga", "share": 75}, "added_cations_1e14_per_cm2": {"Ga": 5.44, "Tl": 1.81}, "method": "Learned potentials made this structure. NEP89 quenched the two films, and PET-MAD relaxed them, and then, with every mass set to 25 u, melted the middle of the stack at 5000 K, held it at 3200 K for 4.5 ps, cooled it to 1400 K in 9 ps and then to 100 K, and relaxed it. r²SCAN at 500 eV (PAW, Γ point, dipole correction) then relaxed it for up to 12 steps, towards 0.12 eV/Å. Atoms tagged 0 stayed where the potentials put them, and those tagged 2 moved as one body. The undoped stacks' and crystalline oxides' values were calculated beforehand in the DFT code, with the same PAW files. A threshold shift is the vacuum step of a blank, which is the same stack with a layer of HfO₂, less this stack's.", "check_against_measurements": "This method missed its check: for six elements, differences between mean shifts were 0.32 V off, where 0.25 was allowed and predicting no change gives 0.44. That supports a large change's direction, and not its size. The other quantities are unchecked. No measured shift was compared for Ga. No measured shift was compared for Tl.", "limits": "There is no silicon channel, gate metal or fixed charge, and the layer was put at the interface by hand. The potentials have no explicit long-range electrostatics. PET-MAD's energies favour large dipoles more than r²SCAN's do, so it probably exaggerates differences between layers. The slab's free faces can set its gap. The melt's height is fixed by an assumed volume for each oxide, which the added thickness mostly repeats.", "note": "This is one small glass. Its step scatters from glass to glass by 0.6 to 1.2 V, depending on the layer, so only the mean of many is a prediction. A state's shares are as the DFT code divides it among the atoms, and another division would give other shares.", "zero_of_the_shifts": "The blank only adds HfO₂ to HfO₂, which should shift nothing, yet its vacuum step lies 0.26 ± 0.05 V from that of the stack with no layer, for an unknown cause. So the zero of these shifts is unsure by about that much, and those from the blank were mostly more negative than the measured ones.", "threshold_shift_of_all_cells_V": {"mean": -0.435, "standard_error": 0.077, "cells": 125, "mean_from_the_stack_with_no_layer": -0.174}, "r2SCAN": {"vacuum_step_hafnia_less_silica_eV": 0.436, "slab_gap_eV": 3.524, "highest_filled_state_shares": {"O": 0.95, "Si": 0.0, "Hf": 0.04, "Ga": 0.01, "Tl": 0.0}, "lowest_empty_state_shares": {"O": 0.46, "Si": 0.09, "Hf": 0.0, "Ga": 0.0, "Tl": 0.45}, "threshold_shift_V": -2.029, "largest_force_left_eV_per_angstrom": 0.039, "dopants": {"Ga": {"effective_coordination_number": 3.85, "oxygen_bond_angstrom": 1.841, "share_of_its_oxygens_on_Si": 0.17, "share_of_its_oxygens_on_Hf": 0.67}, "Tl": {"effective_coordination_number": 5.91, "oxygen_bond_angstrom": 2.899, "share_of_its_oxygens_on_Si": 0.88, "share_of_its_oxygens_on_Hf": 0.19}}, "Si_O_Si_bridges": 44, "oxygens_on_one_Si": 8, "O_O_bonds": 0}, "structure_from_the_learned_potentials": {"cell_angstrom": [10.5, 10.5, 29.0], "elements": "O O O Si O O Si O O Si Si Si O O Si Si O Si O Si O Si Si Si O O Si O Si O O O Si Si O O Si O O Si O O Si O O O O O O O O O O Si O Si Si O O Si O O O O O O O O Si O O O O O O O Hf Hf Hf Hf Hf Hf O Hf O Hf O O O O Hf O Hf O O O Hf O O Hf O O O O O O Hf Hf O O O O Hf Hf O O O O O O O O O O Hf O O O O O Hf Hf Hf Hf O Hf O Hf O O O O O Hf Ga O O O O Ga Tl O Ga Ga O O O O O Tl Ga Ga", "tags": "100100001000001110111101111100100010100001000010111100110001100001110101211222212111111212221122221122111111212121212111212221212211222212121221111111111111111111", "positions_angstrom": [[9.932, 1.781, 19.91], [1.394, 6.51, 7.571], [8.62, 4.161, 5.314], [0.865, 5.814, 12.436], [8.257, 10.079, 8.854], [5.277, 7.773, 5.786], [3.845, 8.242, 6.354], [9.301, 0.424, 6.752], [5.016, 8.383, 10.211], [4.896, 7.31, 9.064], [1.675, 0.043, 8.94], [8.517, 4.153, 8.442], [9.757, 8.275, 7.485], [2.667, 0.768, 7.903], [8.179, 10.296, 10.464], [7.181, 2.438, 11.179], [5.86, 2.096, 12.069], [6.628, 7.547, 6.64], [4.264, 6.01, 9.87], [2.855, 0.27, 11.955], [4.072, 2.256, 10.076], [8.943, 8.678, 16.445], [4.367, 3.67, 6.357], [5.55, 9.144, 11.525], [9.213, 9.205, 11.104], [10.234, 4.763, 11.823], [8.7, 5.032, 11.36], [0.377, 7.36, 12.191], [2.022, 5.938, 6.189], [6.277, 7.185, 8.207], [6.662, 10.117, 10.895], [3.202, 4.806, 6.222], [3.911, 0.792, 6.892], [8.727, 9.536, 7.403], [6.557, 2.639, 9.657], [3.847, 7.892, 7.958], [9.7, 7.661, 11.126], [3.892, 2.138, 5.934], [4.679, 3.568, 7.946], [0.535, 7.675, 8.292], [0.061, 2.708, 6.483], [7.771, 3.805, 11.881], [7.195, 4.681, 5.984], [7.486, 8.92, 6.572], [1.434, 8.998, 8.536], [0.747, 5.16, 5.472], [9.809, 10.047, 16.245], [3.81, 9.864, 6.111], [10.38, 7.188, 9.698], [8.39, 1.33, 11.048], [6.225, 8.286, 12.673], [3.138, 1.854, 12.338], [7.202, 4.192, 7.522], [10.064, 4.243, 6.134], [8.477, 6.638, 11.57], [3.741, 5.69, 11.423], [5.148, 2.332, 8.875], [7.341, 6.294, 5.923], [0.371, 0.977, 8.738], [4.377, 2.635, 11.669], [2.132, 0.135, 10.491], [2.702, 7.331, 5.599], [9.688, 4.899, 7.585], [8.979, 2.593, 8.559], [5.714, 4.137, 5.506], [2.104, 5.478, 11.382], [4.348, 4.233, 11.789], [8.441, 4.943, 9.779], [9.943, 1.676, 7.607], [3.982, 6.759, 12.556], [5.21, 1.019, 7.888], [2.019, 10.188, 13.18], [9.933, 0.815, 23.686], [9.726, 7.215, 16.351], [6.351, 1.961, 19.076], [1.184, 3.208, 21.67], [2.936, 4.625, 22.151], [1.184, 1.962, 23.258], [8.189, 7.207, 23.261], [1.203, 6.695, 15.689], [6.436, 4.626, 22.151], [8.184, 2.814, 19.642], [4.738, 4.804, 18.207], [7.994, 8.024, 19.694], [1.662, 8.406, 15.19], [2.855, 0.48, 18.268], [6.551, 4.28, 19.989], [8.195, 8.456, 21.678], [4.525, 8.656, 14.884], [1.185, 5.736, 21.871], [9.936, 9.871, 22.164], [1.187, 8.457, 21.678], [1.14, 2.932, 19.516], [6.814, 3.659, 16.662], [9.94, 8.504, 23.64], [2.935, 8.505, 23.634], [8.185, 1.96, 23.256], [2.933, 3.258, 23.626], [7.517, 8.677, 15.69], [9.939, 5.815, 18.398], [9.934, 3.256, 23.631], [4.684, 0.487, 21.867], [7.999, 6.232, 18.339], [9.98, 7.114, 19.849], [6.534, 9.521, 20.045], [3.13, 7.165, 19.465], [4.796, 8.461, 19.527], [2.803, 5.588, 18.235], [4.687, 5.74, 21.863], [8.57, 1.752, 17.827], [6.433, 3.257, 23.622], [2.86, 4.335, 19.971], [2.933, 9.874, 22.16], [5.724, 9.068, 16.43], [2.94, 6.063, 23.679], [4.04, 2.182, 17.65], [8.187, 0.483, 21.872], [9.678, 4.33, 19.826], [1.07, 1.604, 17.941], [2.913, 1.831, 19.802], [2.935, 0.817, 23.682], [1.148, 6.913, 17.945], [1.183, 0.485, 21.873], [4.682, 3.213, 21.668], [6.434, 9.874, 22.159], [2.998, 0.486, 15.883], [6.437, 6.063, 23.678], [6.259, 7.005, 20.092], [8.191, 3.208, 21.67], [8.188, 5.736, 21.867], [9.997, 0.275, 18.312], [4.64, 3.088, 19.426], [4.683, 1.963, 23.252], [4.688, 7.209, 23.257], [9.936, 6.061, 23.683], [9.936, 4.623, 22.156], [4.549, 3.153, 14.794], [1.187, 7.208, 23.262], [5.582, 7.549, 17.755], [6.438, 8.505, 23.631], [2.953, 9.649, 20.027], [4.686, 8.462, 21.675], [6.432, 0.816, 23.68], [1.28, 8.298, 19.554], [6.244, 5.77, 18.695], [10.039, 9.639, 20.038], [1.064, 5.598, 13.99], [4.302, 10.059, 11.992], [5.964, 0.698, 16.142], [5.252, 7.224, 13.786], [1.635, 3.851, 9.43], [5.974, 6.011, 14.868], [6.848, 1.908, 17.198], [4.35, 1.744, 15.863], [8.532, 9.038, 18.028], [1.274, 9.629, 18.087], [1.038, 4.419, 18.077], [4.512, 9.807, 17.96], [2.878, 5.855, 16.287], [0.4, 1.308, 14.883], [5.641, 4.395, 15.489], [2.883, 9.574, 14.692]]}, "structure_after_r2SCAN": {"cell_angstrom": [10.5, 10.5, 29.0], "elements": "O O O Si O O Si O O Si Si Si O O Si Si O Si O Si O Si Si Si O O Si O Si O O O Si Si O O Si O O Si O O Si O O O O O O O O O O Si O Si Si O O Si O O O O O O O O Si O O O O O O O Hf Hf Hf Hf Hf Hf O Hf O Hf O O O O Hf O Hf O O O Hf O O Hf O O O O O O Hf Hf O O O O Hf Hf O O O O O O O O O O Hf O O O O O Hf Hf Hf Hf O Hf O Hf O O O O O Hf Ga O O O O Ga Tl O Ga Ga O O O O O Tl Ga Ga", "tags": "100100001000001110111101111100100010100001000010111100110001100001110101211222212111111212221122221122111111212121212111212221212211222212121221111111111111111111", "positions_angstrom": [[9.884, 1.541, 19.816], [1.394, 6.51, 7.571], [8.62, 4.161, 5.314], [0.876, 5.737, 12.382], [8.257, 10.079, 8.854], [5.277, 7.773, 5.786], [3.845, 8.242, 6.354], [9.301, 0.424, 6.752], [4.997, 8.408, 10.184], [4.896, 7.31, 9.064], [1.675, 0.043, 8.94], [8.517, 4.153, 8.442], [9.757, 8.275, 7.485], [2.667, 0.768, 7.903], [8.2, 10.267, 10.474], [7.182, 2.414, 11.167], [5.868, 2.063, 12.056], [6.628, 7.547, 6.64], [4.286, 5.999, 9.85], [2.864, 0.239, 11.951], [4.083, 2.245, 10.078], [8.892, 8.487, 16.331], [4.367, 3.67, 6.357], [5.55, 9.108, 11.529], [9.263, 9.189, 11.09], [10.237, 4.725, 11.71], [8.687, 5.022, 11.335], [0.415, 7.296, 12.166], [2.022, 5.938, 6.189], [6.277, 7.185, 8.207], [6.702, 10.052, 10.927], [3.202, 4.806, 6.222], [3.911, 0.792, 6.892], [8.727, 9.536, 7.403], [6.566, 2.625, 9.642], [3.847, 7.892, 7.958], [9.726, 7.636, 11.128], [3.892, 2.138, 5.934], [4.679, 3.568, 7.946], [0.535, 7.675, 8.292], [0.061, 2.708, 6.483], [7.777, 3.784, 11.855], [7.195, 4.681, 5.984], [7.486, 8.92, 6.572], [1.434, 8.998, 8.536], [0.747, 5.16, 5.472], [9.759, 9.859, 16.148], [3.81, 9.864, 6.111], [10.384, 7.168, 9.687], [8.393, 1.312, 11.025], [6.19, 8.192, 12.644], [3.122, 1.829, 12.317], [7.202, 4.192, 7.522], [10.064, 4.243, 6.134], [8.494, 6.627, 11.567], [3.741, 5.653, 11.387], [5.148, 2.332, 8.875], [7.341, 6.294, 5.923], [0.371, 0.977, 8.738], [4.38, 2.607, 11.684], [2.138, 0.131, 10.478], [2.702, 7.331, 5.599], [9.688, 4.899, 7.585], [8.979, 2.593, 8.559], [5.714, 4.137, 5.506], [2.11, 5.405, 11.323], [4.372, 4.209, 11.771], [8.381, 4.96, 9.76], [9.943, 1.676, 7.607], [3.922, 6.743, 12.504], [5.21, 1.019, 7.888], [2.016, 10.104, 13.129], [9.891, 0.574, 23.59], [9.678, 7.033, 16.237], [6.315, 1.758, 18.948], [1.142, 2.967, 21.574], [2.894, 4.384, 22.056], [1.142, 1.722, 23.162], [8.147, 6.966, 23.165], [1.172, 6.533, 15.631], [6.394, 4.386, 22.055], [8.156, 2.589, 19.557], [4.706, 4.601, 18.109], [7.954, 7.805, 19.6], [1.597, 8.23, 15.064], [2.804, 0.266, 18.194], [6.506, 4.056, 19.898], [8.153, 8.216, 21.583], [4.473, 8.502, 14.85], [1.143, 5.495, 21.775], [9.894, 9.631, 22.068], [1.145, 8.216, 21.582], [1.1, 2.715, 19.423], [6.772, 3.46, 16.502], [9.898, 8.263, 23.545], [2.893, 8.265, 23.538], [8.143, 1.72, 23.16], [2.891, 3.017, 23.531], [7.464, 8.486, 15.573], [9.897, 5.587, 18.307], [9.892, 3.016, 23.536], [4.642, 0.246, 21.772], [7.965, 5.994, 18.239], [9.941, 6.877, 19.751], [6.5, 9.299, 19.939], [3.087, 6.95, 19.348], [4.755, 8.248, 19.442], [2.77, 5.371, 18.133], [4.645, 5.499, 21.767], [8.546, 1.56, 17.708], [6.391, 3.016, 23.526], [2.816, 4.112, 19.861], [2.891, 9.633, 22.064], [5.697, 8.902, 16.378], [2.898, 5.822, 23.584], [3.971, 2.005, 17.573], [8.145, 0.243, 21.776], [9.653, 4.093, 19.726], [1.02, 1.39, 17.846], [2.865, 1.606, 19.723], [2.893, 0.576, 23.587], [1.099, 6.695, 17.841], [1.141, 0.244, 21.777], [4.64, 2.972, 21.572], [6.392, 9.634, 22.064], [2.937, 0.315, 15.828], [6.395, 5.822, 23.583], [6.218, 6.786, 20.006], [8.149, 2.967, 21.574], [8.146, 5.496, 21.772], [9.945, 0.049, 18.227], [4.605, 2.878, 19.343], [4.641, 1.722, 23.156], [4.646, 6.969, 23.162], [9.894, 5.821, 23.588], [9.894, 4.382, 22.06], [4.477, 2.962, 14.694], [1.145, 6.968, 23.166], [5.566, 7.354, 17.668], [6.396, 8.264, 23.536], [2.905, 9.421, 19.932], [4.644, 8.221, 21.58], [6.39, 0.576, 23.584], [1.236, 8.072, 19.464], [6.207, 5.561, 18.606], [9.966, 9.393, 19.933], [1.037, 5.439, 13.918], [4.33, 10.068, 11.974], [5.91, 0.52, 16.047], [5.218, 7.114, 13.75], [1.562, 3.715, 9.526], [5.939, 5.788, 14.677], [6.825, 1.73, 17.084], [4.303, 1.569, 15.802], [8.471, 8.826, 17.916], [1.223, 9.408, 18.004], [1.01, 4.2, 17.97], [4.475, 9.617, 17.889], [2.868, 5.707, 16.19], [0.396, 1.275, 15.03], [5.577, 4.212, 15.376], [2.825, 9.414, 14.638]]}, "run_times": ["melt and quench of 2 cells with the learned potential PET-MAD, 64 runs (162 atoms): 3,101 to 7,456 s each on 4 vCPUs (AMD EPYC, Intel Xeon).", "r²SCAN relaxation, 126 runs (162 atoms): 112 to 1,014 s each on 16 vCPUs (AMD EPYC, Intel Xeon).", "HSE06 single point, 4 runs (162 atoms): 435 to 557 s each on 16 vCPUs (AMD EPYC)."]}